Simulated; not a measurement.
{"formula": "CaZrSi2O7", "space_group": "C2", "property": "point defect", "of": {"defect": "interstitial H"}, "method": {"name": "HSE06 supercell at one k-point, with the atoms held where r²SCAN left them after a search in PBEsol, and corrected for its size", "program": "VASP 6.6.1, with our DFT code for the band gap and the permittivities, and pydefect 0.10.1 for the correction", "known_error": "Hydrogen's levels were 0.09 eV from measured ones on average in eight semiconductors, though in wide gaps it came out deep where a shallow state is also seen."}, "notes": ["Charges from +1 to −3 were calculated, in a supercell of 88 atoms whose images lie 10.5 Å apart. There, at one mean-value k-point, away from Γ, VASP relaxed 16 defect structures with PBEsol, and then, with r²SCAN, the best at each charge that the defect held. A relaxation stops, often at its first step in the second functional, once it is predicted to gain under 4 meV more in the first or 8 meV in the second, and that gain is counted. One that runs out of steps may have up to 50 meV left. The size correction (after Kumagai and Oba) uses a static permittivity of 8.8 to 15.3 by axis.", "Only its likeliest places were calculated, so a lower one may have been missed.", "The remaining notes are on the crystal's structure and ground state.", "The gap in r²SCAN is typically 20 to 30% too narrow, by our tests."], "caution": "Some of these results are doubtful; see the notes after them.", "values": {"stable_charges": null, "transition_levels": null}, "structure": {"cell": {"a": 6.855, "b": 8.675, "c": 4.69, "beta": 101.52}, "sites": [["Ca", "2a", 0, 0, 0], ["Zr", "2a", 0, 0.6084, 0], ["Si", "4c", 0.2132, 0.2858, 0.4186], ["O", "2b", 0, 0.2338, 0.5], ["O", "4c", 0.1247, 0.7929, 0.2802], ["O", "4c", 0.1909, 0.4469, 0.2366], ["O", "4c", 0.235, 0.6464, 0.7872]], "relaxed_in": "r²SCAN", "starting_structure": "a measured one from the Crystallography Open Database"}, "ground_state": {"method": "r²SCAN", "program": "our DFT code", "energy_above_hull_meV_per_atom": 9, "magnetic_order": "none"}, "notes_on_the_results": {"notes": ["VASP then ran HSE06 on four of the defect's structures and on the perfect cell, with the atoms held. Those are the states that were stable in r²SCAN or might become so, and the hybrid hasn't tested any other charge. The valence-band top is the perfect cell's highest level, moved by r²SCAN's step from its k-point to the true top, and the gap of 6.6 eV is HSE06's by our DFT code.", "Its levels in HSE06 aren't settled, since not every run finished soundly.", "Counting from the valence-band top, the study from r²SCAN's energies, in the same gap, has (+1/−1) at 4.55 eV; (−1/−2) at 6.50 eV. Not all of that study's levels are settled.", "These further numbers aren't settled. By HSE06's own states, at +1, 0 and −1, (+1/−1) lies 1.92 eV below the conduction-band bottom."]}, "run_times": {"this_property": ["Our DFT code, r²SCAN single point (11 atoms, 75 k-points): 9 s on 4 vCPUs (AMD EPYC).", "Our DFT code, HSE06 single point with band energies (11 atoms, 36 k-points, bands at 3 k-points): 34 s on 16 vCPUs (AMD EPYC).", "Our DFT code, r²SCAN single point with band energies (11 atoms, 144 k-points, bands at 4 k-points): 11 s on 4 vCPUs (AMD EPYC).", "Our DFT code, r²SCAN DFPT Γ-point phonons, permittivity and Born charges with their ground state (11 atoms, 75 k-points, further k-points of its own for the field's response): 24 s on 16 vCPUs (AMD EPYC).", "pydefect, finite-size charge corrections, 20 runs: 2 to 3 s each on 4 vCPUs (AMD EPYC), summing to 41 s.", "Its runs, timed or not, include those on the perfect crystal, and the semilocal search for the defect's structures."]}}